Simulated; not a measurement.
{"property": "migration barrier of a dopant or an impurity", "host": "GaP", "host_structure": "zinc-blende", "guest": "Au", "defect": "interstitial Au", "charge": 1, "unpaired_electrons": 0, "choice_of_charge": "A rough first look in r²SCAN tried the charges +3, +1, 0 and −1, and set aside +3, for which it had no lowest form that held its carriers. This one was taken as the lowest of the rest over part of the gap. It needn't be the stable one at a given Fermi level.", "definition": "The highest point of the lowest path that was found on which the guest can travel without end in at least one direction, counted from the defect's lowest form (a form is a relaxed local minimum), at a fixed charge and spin. As for diffusion in equilibrium, the path needn't pass through that form, though a guest that starts there has to get out of it first. The guest may take a host atom's site while that atom stays beside it (within 3.3 Å for the lowest form, unless the path has a lower one, and about 4.7 Å on the way, or 0.3 Å more in the larger cell). It leaves out the energy to form the defect, and any trapping at others.", "method": "Plane-wave PAW DFT in our DFT code, on the host's r²SCAN lattice, with the supercell fixed and all atoms free. Forms were relaxed from many starts and joined by climbing-image elastic bands, in r²SCAN at 420 eV, in 64 sites with 2×2×2 k-points. The search then went on from its low forms and hops in 216 sites with one mean-value k-point. In all it took 97 relaxations and 57 bands in r²SCAN. r²SCAN's barrier is from single points on the deciding structures, at 520 eV with 2×2×2 k-points. HSE06's adds to each of those the change from r²SCAN to HSE06 in the 64-site cell, where both relaxed the forms and the bands. HSE06 had no search of its own. The barrier has no spin polarisation. Single points at 420 eV, with the searches' k-points, then tested the lowest form and the highest saddle against r²SCAN's triplet and, if that lay under 2.5 eV above, against a start with opposite spins. Warnings about magnetism can come from those. A charged cell has a uniform background, and no correction, which would nearly cancel in a barrier. There is no zero-point, thermal, spin–orbit or added dispersion term.", "known_errors": "Against measured barriers of interstitials, r²SCAN missed 13 in covalent semiconductors, mostly silicon, by 0.11 eV on average (at worst 0.75 too low); 5 of H, Li and He in TiO₂, SnO₂ and In₂O₃ by 0.42 eV on average (at worst 1.15 too low); and 10 loosely measured ones, most in nitrides, by 0.43 eV on average (at worst 1.15 too low). HSE06 did about as well. None was of a halogen or in HfO₂, ZrO₂ or Al₂O₃, and a measured barrier can include trapping or be along a harder direction. The search can miss a lower form or path. A second one, with other random starts and twice the effort, moved 3 of 97 barriers by over 0.1 eV. VASP, on the same structures, came within 0.02 eV of 18 r²SCAN barriers of closed-shell defects in hosts with a gap, on average, and 0.11 at worst.", "migration_barrier_eV": {"r2SCAN": 0.51, "HSE06": 0.37}, "r2SCAN_barrier_is_for_travel": "in all three dimensions", "directions": {"about": "These are r²SCAN's as relaxed, and those by extent count from form A. Directions and planes are in the conventional cell, and stand for their equivalents, which together may span more dimensions than one path does. All but the lowest had a lighter search, and so are upper bounds.", "r2SCAN_barriers_by_extent_of_travel_eV": {"in all three dimensions": 0.49}}, "path": {"about": "Structures and energies here are r²SCAN's as relaxed, before the final single points, and energies count from form A. A letter stands for all of a form's copies by symmetry, and a hop may be taken either way. Up to five of the lowest forms are listed, with those on the path. Other atoms than those named may lie well off their sites.", "forms": {"A": {"r2SCAN_energy_eV": 0.0, "is": "Au between the sites. Nearest to the guest are 2 P at 2.31 to 2.41 Å, 1 Ga at 2.41 Å, 1 P at 2.68 Å and 2 Ga at 2.69 to 2.71 Å."}, "B": {"r2SCAN_energy_eV": 0.03, "is": "Au between the sites. Nearest to the guest are 3 P at 2.42 to 2.43 Å and 3 Ga at 2.51 to 2.53 Å."}, "C": {"r2SCAN_energy_eV": 0.06, "is": "Au between the sites. Nearest to the guest are 2 P at 2.31 Å and 1 Ga at 2.33 Å."}, "D": {"r2SCAN_energy_eV": 0.16, "is": "Au between the sites. Nearest to the guest are 4 P at 2.48 to 2.52 Å and 6 Ga at 2.77 to 2.86 Å."}}, "hops": [{"hop": 1, "between": ["A", "C"], "largest_moves": "Au by 0.7 Å", "r2SCAN_energies_along_it_eV": [-0.02, 0.03, 0.06, 0.05, 0.05]}, {"hop": 2, "between": ["A", "A"], "largest_moves": "Au by 2.0 Å", "r2SCAN_energies_along_it_eV": [-0.02, 0.03, -0.01, 0.16, 0.49, 0.21, -0.01], "is_the_highest": true}, {"hop": 3, "between": ["A", "A"], "largest_moves": "Au by 0.8 Å", "r2SCAN_energies_along_it_eV": [-0.02, 0.03, 0.04, 0.02, 0.0]}], "a_sequence_of_hops_that_repeats": [1, 1, 2, 3], "at_the_highest_saddle": "Nearest to the guest are 1 P at 2.32 Å, 1 Ga at 2.39 Å, 1 Ga at 2.62 Å, 2 P at 2.78 Å and 2 Ga at 2.89 Å."}, "r2SCAN_as_relaxed_by_sites_in_the_supercell_eV": {"64": 0.48, "216": 0.49, "64, for the larger cell's form and saddle": 0.51}, "structures": {"about": "The cells are the host's r²SCAN ones. The atoms are those within 4.5 Å of the guest, in Å from it, as r²SCAN relaxed them. The saddle needn't lie beside the lowest form.", "space_group": "F-43m (216)", "conventional_cell_ang": [[5.451, 0.0, 0.0], [0.0, 5.451, 0.0], [0.0, 0.0, 5.451]], "supercell_ang": [[0.0, -16.353, 0.0], [-16.353, 0.0, 0.0], [0.0, 0.0, -16.353]], "lowest_form": ["Au 0.00 0.00 0.00", "P 0.23 -1.98 -1.17", "Ga 2.26 -0.12 0.82", "P 0.49 1.16 2.06", "P -2.31 1.02 -0.90", "Ga -1.03 -0.40 -2.46", "Ga -0.93 2.50 0.50", "Ga -0.97 -3.17 0.47", "P -2.24 -1.70 1.85", "Ga -0.89 -0.35 3.28", "P 3.30 1.08 -0.86", "Ga -3.64 -0.35 0.50", "Ga 1.82 2.36 -2.21", "P 0.46 1.01 -3.61", "P 0.48 3.77 -0.87", "P 3.30 -1.78 1.96", "Ga 1.93 -3.11 -2.29"], "highest_saddle": ["Au 0.00 0.00 0.00", "P 0.46 -2.22 0.46", "Ga -1.67 -0.36 -1.67", "Ga 1.78 -0.69 1.78", "P 0.15 0.83 -2.65", "P -2.65 0.83 0.15", "Ga -1.14 2.14 1.57", "Ga 1.57 2.14 -1.14", "P 0.24 0.74 2.96", "P 2.96 0.74 0.24", "P 0.20 3.52 0.20", "Ga -1.18 -3.39 1.62", "Ga 1.62 -3.39 -1.18", "Ga -3.91 -0.62 1.55", "Ga 1.55 -0.62 -3.91", "P -2.67 -2.09 -2.68", "P -2.52 -1.96 2.92", "P 2.92 -1.96 -2.52", "Ga -1.16 -0.61 4.30", "Ga 4.30 -0.61 -1.16"]}, "warnings_in_any_run_including_those_set_aside": {"cutoff_below_recommended": "The cutoff of 420 eV is below the recommended 500 eV.", "lost_moment": "An atom or the cell lost its initial magnetic moment.", "barrier_in_doubt": "The path is highest at an end point, so it has no barrier, to the accuracy of force_tolerance.", "neb_end_point": "The last end point is at least 0.007 eV higher than another geometry on the same side of the energy maximum, so the barrier from this end point is underestimated."}, "run_times": ["a first look at one charge, with several r²SCAN relaxations side by side, in our DFT code (65 atoms): 726 s on 16 vCPUs (AMD EPYC).", "a stretch of the search, which is many r²SCAN relaxations and elastic bands, in our DFT code, 4 runs (65 to 217 atoms): 235 to 6,247 s each on 16 vCPUs (AMD EPYC).", "r²SCAN single point, in our DFT code, 2 runs (65 atoms): 47 to 55 s each on 16 vCPUs (AMD EPYC).", "r²SCAN single point, at the higher cutoff and on the finer mesh, in our DFT code, 5 runs (217 atoms): 287 to 455 s each on 16 vCPUs (AMD EPYC).", "relaxations in r²SCAN and then in HSE06, in our DFT code, 3 runs (65 atoms): 201 to 210 s each on 16 vCPUs (AMD EPYC).", "elastic bands in r²SCAN and then in HSE06, with their ends' relaxations, in our DFT code, 2 runs (65 atoms): 882 to 915 s each on 16 vCPUs (AMD EPYC).", "HSE06 single point, in our DFT code (65 atoms): 136 s on 16 vCPUs (AMD EPYC).", "r²SCAN single points that test a closed shell against spin-polarised states, in our DFT code (217 atoms): 704 s on 16 vCPUs (AMD EPYC).", "r²SCAN and HSE06 single points that test a closed shell against spin-polarised states, in our DFT code, 2 runs (65 atoms): 900 to 1,007 s each on 16 vCPUs (AMD EPYC)."]}